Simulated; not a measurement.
{"material": "amorphous SiO₂/largely crystalline HfO₂ with an oxide layer of 75% Tb and 25% Ti", "family": "dipole layers between amorphous silica and largely crystalline hafnia", "design": {"dopant": "Ti", "codopant": "Tb", "share": 75}, "added_cations_1e14_per_cm2": {"Tb": 5.44, "Ti": 1.81}, "method": "Learned potentials made this structure. NEP89 quenched the two films, and PET-MAD relaxed them, and then, with every mass set to 25 u, melted the middle of the stack at 5000 K, held it at 3200 K for 4.5 ps, cooled it to 1400 K in 9 ps and then to 100 K, and relaxed it. r²SCAN in our DFT code at 500 eV (PAW, Γ point, dipole correction) then relaxed it for up to 12 steps, towards 0.12 eV/Å. Atoms tagged 0 stayed where the potentials put them, and those tagged 2 moved as one body. The undoped stacks' and crystalline oxides' values were calculated beforehand in our DFT code, with the same PAW files. A threshold shift is the vacuum step of a blank, which is the same stack with a layer of HfO₂, less this stack's. The learned potential is poor for open 4f shells, so it melted Y in place of Tb, and only the DFT relaxation tells the two apart. There Tb is trivalent, with its 4f electrons held in the core, so their levels are left out of the gap.", "check_against_measurements": "This method missed its check: for six elements, differences between mean shifts were 0.32 V off, where 0.25 was allowed and predicting no change gives 0.44. That supports a large change's direction, and not its size. The other quantities are unchecked. No measured shift was compared for Tb. Measured with Ti alone, in other stacks: about +0.25 V for 1 nm of its oxide (Maeng et al., Applied Physics Letters 96, 082905, 2010).", "limits": "There is no silicon channel, gate metal or fixed charge, and the layer was put at the interface by hand. The potentials have no explicit long-range electrostatics. PET-MAD's energies favour large dipoles more than r²SCAN's do, so it probably exaggerates differences between layers. The slab's free faces can set its gap. The melt's height is fixed by an assumed volume for each oxide, which the added thickness mostly repeats.", "note": "This is one small glass. Its step scatters from glass to glass by 0.6 to 1.2 V, depending on the layer, so only the mean of many is a prediction. A state's shares are as our DFT code divides it among the atoms, and another division would give other shares.", "caution": "Some of these results are doubtful; see the notes after them.", "zero_of_the_shifts": "The blank only adds HfO₂ to HfO₂, which should shift nothing, yet its vacuum step lies 0.26 ± 0.05 V from that of the stack with no layer, for an unknown cause. So the zero of these shifts is unsure by about that much, and those from the blank were mostly more negative than the measured ones. This layer's mean shift is negative from the blank and positive from the stack with no layer, so the calculation doesn't show which way it moves a threshold.", "threshold_shift_of_all_cells_V": {"mean": -0.257, "standard_error": 0.068, "cells": 128, "mean_from_the_stack_with_no_layer": 0.008}, "r2SCAN": {"vacuum_step_hafnia_less_silica_eV": 0.279, "slab_gap_eV": 3.241, "highest_filled_state_shares": {"O": 0.95, "Si": 0.0, "Hf": 0.04, "Tb": 0.0, "Ti": 0.0}, "lowest_empty_state_shares": {"O": 0.2, "Si": 0.0, "Hf": 0.06, "Tb": 0.01, "Ti": 0.74}, "threshold_shift_V": -1.163, "largest_force_left_eV_per_angstrom": 0.087, "dopants": {"Tb": {"effective_coordination_number": 5.05, "oxygen_bond_angstrom": 2.279, "share_of_its_oxygens_on_Si": 0.19, "share_of_its_oxygens_on_Hf": 0.71}, "Ti": {"effective_coordination_number": 4.28, "oxygen_bond_angstrom": 1.886, "share_of_its_oxygens_on_Si": 0.0, "share_of_its_oxygens_on_Hf": 0.78}}, "Si_O_Si_bridges": 44, "oxygens_on_one_Si": 8, "O_O_bonds": 0}, "structure_from_the_learned_potentials": {"cell_angstrom": [10.5, 10.5, 29.0], "elements": "O Si O O O O Si O O O Si O O Si O O Si Si Si O O Si O O O Si Si O Si O O O Si O O Si Si O O Si O Si O Si O O O O Si Si O O Si O O Si O O Si O O O O O O O Si O O O Si O O O Hf O O O O O Hf O O Hf O O Hf O O O Hf O O O Hf O O O Hf O Hf O O O O O O O O O O O Hf O O Hf Hf Hf O O Hf O O Hf Hf Hf Hf Hf Hf Hf O O O Hf Hf Hf O O O O O O Hf O Tb Tb Tb O O O Tb Tb O Ti O O O Ti O O O Tb O O O", "tags": "010010001011001101110100101100110100100110001000000100100001011101101111112212221112112212212112212111222112122222112122222121222111111121111212111111111111111111111", "positions_angstrom": [[7.891, 5.193, 6.435], [9.328, 1.742, 10.537], [6.822, 0.282, 8.164], [1.609, 0.13, 8.115], [8.065, 6.28, 17.989], [0.536, 1.276, 5.993], [8.693, 3.921, 7.099], [8.406, 7.182, 8.136], [2.122, 1.163, 10.284], [0.491, 7.145, 8.028], [9.048, 4.565, 10.21], [7.826, 1.778, 9.969], [2.058, 3.404, 5.485], [9.74, 7.282, 9.075], [9.756, 6.031, 10.186], [6.9, 8.789, 10.036], [4.563, 2.6, 8.373], [3.891, 7.976, 11.855], [3.56, 4.992, 11.745], [7.563, 4.535, 10.832], [5.439, 8.671, 7.868], [9.613, 9.32, 11.57], [3.94, 5.146, 5.346], [1.858, 6.798, 5.755], [3.089, 5.306, 10.186], [4.308, 0.776, 6.045], [6.209, 5.38, 10.875], [0.273, 8.938, 12.571], [6.03, 9.64, 9.018], [7.02, 7.79, 5.962], [3.955, 1.005, 12.214], [8.111, 0.64, 17.891], [7.302, 1.797, 8.431], [9.76, 8.61, 10.062], [4.41, 7.724, 5.6], [0.564, 7.515, 6.432], [6.831, 8.279, 11.563], [9.622, 7.086, 5.804], [4.414, 2.258, 5.296], [10.03, 2.231, 15.754], [9.544, 0.481, 11.51], [1.221, 1.483, 8.917], [6.127, 2.892, 8.471], [3.434, 6.524, 6.082], [3.806, 6.468, 12.432], [3.928, 3.719, 7.419], [5.436, 10.142, 5.687], [4.317, 1.161, 7.636], [8.194, 6.815, 6.555], [3.628, 3.622, 5.83], [8.135, 2.38, 7.147], [6.699, 6.695, 11.688], [0.884, 2.815, 6.414], [3.536, 6.479, 7.692], [10.166, 1.453, 9.2], [1.424, 10.497, 6.493], [8.848, 4.271, 8.659], [2.868, 0.084, 5.757], [5.616, 8.594, 6.251], [9.737, 0.678, 15.381], [0.703, 9.109, 6.174], [5.38, 8.777, 12.199], [2.579, 4.107, 12.631], [4.81, 10.414, 9.92], [10.112, 3.799, 6.325], [4.125, 2.483, 9.912], [3.943, 6.39, 9.282], [1.507, 2.741, 7.93], [5.509, 5.887, 9.48], [8.161, 8.854, 12.242], [3.776, 1.035, 10.594], [3.799, 7.787, 10.209], [2.974, 4.628, 16.561], [4.795, 6.222, 17.993], [10.032, 0.755, 22.175], [8.285, 10.139, 21.888], [10.031, 1.194, 19.984], [6.533, 9.817, 23.699], [8.283, 7.415, 21.696], [8.28, 2.165, 21.688], [4.871, 1.852, 19.602], [6.683, 5.761, 15.18], [8.736, 3.164, 15.417], [4.781, 8.669, 23.277], [9.897, 6.255, 19.988], [5.938, 3.752, 16.906], [1.281, 8.671, 23.28], [1.281, 4.892, 21.89], [3.055, 8.689, 19.748], [4.781, 10.14, 21.885], [8.281, 3.416, 23.274], [8.64, 3.856, 18.739], [8.282, 4.89, 21.888], [10.185, 5.321, 16.747], [8.121, 7.63, 19.519], [3.033, 2.124, 23.644], [3.036, 7.375, 23.653], [1.076, 3.912, 18.927], [6.532, 6.004, 22.179], [1.085, 9.268, 15.889], [9.771, 10.173, 17.145], [1.195, 10.109, 18.289], [4.779, 4.892, 21.889], [6.528, 7.376, 23.647], [6.531, 2.124, 23.642], [2.529, 1.529, 17.255], [0.858, 2.877, 14.951], [4.778, 7.416, 21.693], [1.423, 6.687, 18.29], [4.779, 2.166, 21.688], [10.028, 2.123, 23.647], [1.281, 10.141, 21.887], [3.031, 0.755, 22.173], [1.278, 7.418, 21.698], [6.111, 0.81, 14.87], [8.17, 1.927, 19.464], [8.283, 8.668, 23.279], [4.076, 2.785, 16.74], [3.03, 9.817, 23.7], [1.278, 2.168, 21.69], [4.78, 3.416, 23.274], [10.033, 9.815, 23.703], [10.029, 7.373, 23.656], [2.737, 5.114, 18.534], [10.031, 6.006, 22.182], [1.163, 8.155, 19.559], [1.28, 3.418, 23.276], [6.533, 0.753, 22.172], [3.03, 6.006, 22.181], [4.693, 7.622, 19.563], [6.564, 0.793, 20.107], [9.695, 8.775, 19.059], [6.442, 3.248, 19.641], [1.279, 1.698, 19.015], [6.602, 4.845, 18.491], [1.321, 8.278, 14.167], [6.531, 4.564, 23.702], [6.486, 6.204, 20.079], [4.318, 2.969, 14.769], [2.995, 1.115, 20.014], [8.422, 8.815, 16.48], [10.031, 4.564, 23.704], [4.85, 10.179, 13.939], [3.029, 4.564, 23.704], [2.629, 2.185, 13.682], [6.679, 3.516, 14.931], [1.255, 5.158, 15.21], [5.138, 1.233, 17.691], [2.981, 8.862, 12.827], [3.304, 6.082, 20.141], [8.597, 6.739, 15.801], [4.623, 6.837, 15.802], [6.418, 8.604, 18.929], [10.046, 5.031, 18.53], [3.197, 0.242, 14.944], [10.396, 1.948, 17.377], [3.868, 9.014, 17.127], [2.565, 10.131, 16.746], [5.138, 4.475, 11.704], [9.753, 3.279, 10.982], [2.622, 6.896, 14.904], [6.385, 10.046, 16.87], [10.458, 6.836, 14.486], [3.918, 3.47, 18.767], [5.491, 8.694, 15.084]]}, "structure_after_r2SCAN": {"cell_angstrom": [10.5, 10.5, 29.0], "elements": "O Si O O O O Si O O O Si O O Si O O Si Si Si O O Si O O O Si Si O Si O O O Si O O Si Si O O Si O Si O Si O O O O Si Si O O Si O O Si O O Si O O O O O O O Si O O O Si O O O Hf O O O O O Hf O O Hf O O Hf O O O Hf O O O Hf O O O Hf O Hf O O O O O O O O O O O Hf O O Hf Hf Hf O O Hf O O Hf Hf Hf Hf Hf Hf Hf O O O Hf Hf Hf O O O O O O Hf O Tb Tb Tb O O O Tb Tb O Ti O O O Ti O O O Tb O O O", "tags": "010010001011001101110100101100110100100110001000000100100001011101101111112212221112112212212112212111222112122222112122222121222111111121111212111111111111111111111", "positions_angstrom": [[7.891, 5.193, 6.435], [9.309, 1.773, 10.519], [6.822, 0.282, 8.164], [1.609, 0.13, 8.115], [7.766, 6.452, 17.447], [0.536, 1.276, 5.993], [8.693, 3.921, 7.099], [8.406, 7.182, 8.136], [2.101, 1.181, 10.282], [0.491, 7.145, 8.028], [9.047, 4.571, 10.211], [7.813, 1.832, 9.957], [2.058, 3.404, 5.485], [9.74, 7.282, 9.075], [9.749, 6.04, 10.19], [6.952, 8.831, 10.012], [4.563, 2.6, 8.373], [3.942, 7.969, 11.726], [3.544, 5.009, 11.706], [7.563, 4.488, 10.834], [5.439, 8.671, 7.868], [9.599, 9.362, 11.488], [3.94, 5.146, 5.346], [1.858, 6.798, 5.755], [3.09, 5.3, 10.145], [4.308, 0.776, 6.045], [6.206, 5.329, 10.843], [0.384, 9.13, 12.338], [6.03, 9.64, 9.018], [7.02, 7.79, 5.962], [3.947, 0.978, 12.113], [7.863, 0.822, 17.416], [7.302, 1.797, 8.431], [9.733, 8.641, 9.986], [4.41, 7.724, 5.6], [0.564, 7.515, 6.432], [6.868, 8.263, 11.517], [9.622, 7.086, 5.804], [4.414, 2.258, 5.296], [9.807, 2.275, 15.276], [9.42, 0.505, 11.474], [1.221, 1.483, 8.917], [6.127, 2.892, 8.471], [3.434, 6.524, 6.082], [3.932, 6.476, 12.361], [3.928, 3.719, 7.419], [5.436, 10.142, 5.687], [4.317, 1.161, 7.636], [8.194, 6.815, 6.555], [3.628, 3.622, 5.83], [8.135, 2.38, 7.147], [6.719, 6.683, 11.556], [0.884, 2.815, 6.414], [3.536, 6.479, 7.692], [10.163, 1.465, 9.193], [1.424, 10.497, 6.493], [8.848, 4.271, 8.659], [2.868, 0.084, 5.757], [5.616, 8.594, 6.251], [9.637, 0.703, 14.914], [0.703, 9.109, 6.174], [5.413, 8.762, 12.105], [2.437, 4.242, 12.541], [4.79, 10.39, 9.868], [10.112, 3.799, 6.325], [4.101, 2.476, 9.892], [3.98, 6.339, 9.243], [1.507, 2.741, 7.93], [5.52, 5.772, 9.42], [8.214, 8.783, 12.213], [3.765, 1.006, 10.531], [3.878, 7.753, 10.1], [2.712, 4.807, 16.032], [4.487, 6.469, 17.468], [9.715, 0.98, 21.648], [7.968, 10.364, 21.361], [9.71, 1.43, 19.495], [6.216, 10.042, 23.173], [7.966, 7.64, 21.169], [7.963, 2.39, 21.162], [4.568, 2.106, 19.112], [6.608, 5.783, 14.479], [8.487, 3.14, 14.896], [4.464, 8.894, 22.75], [9.576, 6.427, 19.455], [5.573, 4.189, 16.301], [0.964, 8.896, 22.754], [0.964, 5.117, 21.364], [2.71, 8.918, 19.42], [4.464, 10.364, 21.358], [7.964, 3.641, 22.748], [8.335, 4.029, 18.181], [7.965, 5.115, 21.361], [9.927, 5.452, 16.203], [7.848, 7.794, 19.012], [2.716, 2.349, 23.117], [2.719, 7.6, 23.126], [0.785, 4.144, 18.402], [6.215, 6.229, 21.652], [0.875, 9.287, 15.757], [9.522, 10.296, 16.748], [0.92, 10.369, 17.965], [4.462, 5.116, 21.362], [6.211, 7.601, 23.121], [6.214, 2.349, 23.115], [2.265, 1.747, 16.796], [0.602, 2.955, 14.473], [4.461, 7.641, 21.166], [1.136, 6.94, 17.791], [4.462, 2.39, 21.161], [9.711, 2.348, 23.12], [0.964, 10.365, 21.361], [2.714, 0.98, 21.646], [0.961, 7.643, 21.171], [5.904, 0.79, 14.551], [7.86, 2.134, 18.957], [7.966, 8.893, 22.752], [3.806, 3.011, 16.307], [2.713, 10.042, 23.174], [0.961, 2.392, 21.164], [4.463, 3.641, 22.747], [9.716, 10.04, 23.177], [9.712, 7.598, 23.13], [2.431, 5.38, 17.998], [9.714, 6.231, 21.655], [0.867, 8.366, 19.109], [0.963, 3.643, 22.75], [6.216, 0.978, 21.646], [2.713, 6.231, 21.654], [4.344, 7.911, 19.023], [6.244, 1.011, 19.575], [9.404, 8.987, 18.611], [6.158, 3.473, 19.127], [0.96, 1.954, 18.588], [6.292, 5.077, 18.012], [1.271, 8.442, 14.001], [6.214, 4.789, 23.175], [6.183, 6.414, 19.551], [4.087, 2.926, 14.345], [2.701, 1.368, 19.506], [8.173, 8.953, 16.085], [9.714, 4.788, 23.177], [4.624, 10.124, 13.757], [2.712, 4.789, 23.177], [2.36, 2.112, 13.379], [6.459, 3.524, 14.415], [1.021, 5.248, 14.626], [4.953, 1.58, 17.19], [2.973, 8.891, 12.558], [3.008, 6.317, 19.607], [8.386, 6.912, 15.266], [4.547, 6.531, 15.218], [6.164, 8.811, 18.531], [9.731, 5.201, 17.988], [2.856, 0.166, 14.607], [10.138, 2.098, 16.9], [3.74, 9.48, 17.109], [2.322, 10.34, 16.53], [5.12, 4.434, 11.688], [9.772, 3.294, 10.974], [2.467, 6.964, 14.515], [6.098, 10.149, 16.617], [10.326, 7.06, 14.07], [3.64, 3.746, 18.296], [5.174, 8.621, 14.927]]}, "notes_on_the_results": {"known_limit": "Where our DFT code holds a lanthanide's 4f shell in the core, it uses pslibrary's PAW files with an added f projector. That projector was set by agreement with VASP, so a repeat in VASP isn't wholly independent. "}, "run_times": ["melt and quench of 2 cells with the learned potential PET-MAD, 64 runs (165 atoms): 2,053 to 5,616 s each on 4 vCPUs (AMD EPYC, Intel Xeon).", "r²SCAN relaxation in our DFT code, 128 runs (165 atoms): 130 to 933 s each on 16 vCPUs (AMD EPYC, Intel Xeon).", "HSE06 single point in our DFT code, 4 runs (165 atoms): 661 to 766 s each on 16 vCPUs (AMD EPYC)."]}